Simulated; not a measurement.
{"material": "amorphous SiO₂/largely crystalline HfO₂ with an oxide layer of 75% W and 25% Lu", "family": "dipole layers between amorphous silica and largely crystalline hafnia", "design": {"dopant": "Lu", "codopant": "W", "share": 75}, "added_cations_1e14_per_cm2": {"Lu": 1.81, "W": 5.44}, "method": "Learned potentials made this structure. NEP89 quenched the two films, and PET-MAD relaxed them, and then, with every mass set to 25 u, melted the middle of the stack at 5000 K, held it at 3200 K for 4.5 ps, cooled it to 1400 K in 9 ps and then to 100 K, and relaxed it. r²SCAN at 500 eV (PAW, Γ point, dipole correction) then relaxed it for up to 12 steps, towards 0.12 eV/Å. Atoms tagged 0 stayed where the potentials put them, and those tagged 2 moved as one body. The undoped stacks' and crystalline oxides' values were calculated beforehand in the DFT code, with the same PAW files. A threshold shift is the vacuum step of a blank, which is the same stack with a layer of HfO₂, less this stack's.", "check_against_measurements": "This method missed its check: for six elements, differences between mean shifts were 0.32 V off, where 0.25 was allowed and predicting no change gives 0.44. That supports a large change's direction, and not its size. The other quantities are unchecked. No measured shift was compared for Lu. No measured shift was compared for W.", "limits": "There is no silicon channel, gate metal or fixed charge, and the layer was put at the interface by hand. The potentials have no explicit long-range electrostatics. PET-MAD's energies favour large dipoles more than r²SCAN's do, so it probably exaggerates differences between layers. The slab's free faces can set its gap. The melt's height is fixed by an assumed volume for each oxide, which the added thickness mostly repeats.", "note": "This is one small glass. Its step scatters from glass to glass by 0.6 to 1.2 V, depending on the layer, so only the mean of many is a prediction. A state's shares are as the DFT code divides it among the atoms, and another division would give other shares.", "zero_of_the_shifts": "The blank only adds HfO₂ to HfO₂, which should shift nothing, yet its vacuum step lies 0.26 ± 0.05 V from that of the stack with no layer, for an unknown cause. So the zero of these shifts is unsure by about that much, and those from the blank were mostly more negative than the measured ones. This layer's mean shift is negative from the blank and positive from the stack with no layer, so the calculation doesn't show which way it moves a threshold.", "threshold_shift_of_all_cells_V": {"mean": -0.038, "standard_error": 0.074, "cells": 126, "mean_from_the_stack_with_no_layer": 0.243}, "r2SCAN": {"vacuum_step_hafnia_less_silica_eV": -0.784, "slab_gap_eV": 2.521, "highest_filled_state_shares": {"Si": 0.0, "O": 0.95, "Hf": 0.05, "Lu": 0.0, "W": 0.01}, "lowest_empty_state_shares": {"Si": 0.02, "O": 0.4, "Hf": 0.01, "Lu": 0.01, "W": 0.56}, "threshold_shift_V": -1.128, "largest_force_left_eV_per_angstrom": 0.093, "dopants": {"Lu": {"effective_coordination_number": 4.24, "oxygen_bond_angstrom": 2.101, "share_of_its_oxygens_on_Si": 0.75, "share_of_its_oxygens_on_Hf": 0.0}, "W": {"effective_coordination_number": 4.72, "oxygen_bond_angstrom": 1.844, "share_of_its_oxygens_on_Si": 0.32, "share_of_its_oxygens_on_Hf": 0.58}}, "Si_O_Si_bridges": 37, "oxygens_on_one_Si": 22, "O_O_bonds": 0}, "structure_from_the_learned_potentials": {"cell_angstrom": [10.5, 10.5, 30.0], "elements": "Si Si O O O O Si Si O Si Si Si O O Si O O O O O Si Si Si O Si Si O O Si Si O Si O O O O O Si Si O O O O O O O O O O O Si O Si O O O Si O O O Si O O O O O O O O Si Si O O O O O O O O Hf Hf O Hf Hf O O Hf O O Hf Hf O O O Hf O O O O O O O Hf O O Hf Hf Hf Hf O O Hf Hf O O O Hf Hf O O O O O O Hf O O Hf Hf O O O O Hf O O Hf O O O Hf O Hf O O Lu O O O O O O W O O O O O O Lu W O W O O O O O O W O W W", "tags": "01010001011101111101010101100000111011110001101110110101101000011001101012222211222222211221121212121111111222211221222111212212121221111122111111111111111111111111111111111", "positions_angstrom": [[0.085, 1.847, 6.155], [1.041, 8.166, 9.203], [5.733, 1.923, 8.817], [3.454, 3.142, 9.68], [9.48, 2.924, 5.524], [9.494, 8.159, 6.095], [8.336, 3.964, 6.15], [0.837, 10.474, 14.26], [6.788, 7.422, 5.865], [2.73, 2.349, 10.902], [6.772, 1.53, 9.996], [2.384, 9.899, 11.498], [6.843, 3.628, 5.576], [3.293, 6.447, 11.33], [4.339, 7.665, 11.148], [3.597, 2.688, 12.191], [5.255, 6.812, 14.844], [10.486, 1.289, 14.242], [8.656, 5.58, 6.046], [9.412, 5.905, 17.894], [0.212, 9.227, 6.446], [0.176, 4.075, 10.968], [4.4, 2.756, 8.422], [7.73, 2.328, 13.671], [8.275, 7.118, 6.527], [8.691, 7.102, 9.644], [1.417, 8.972, 10.578], [4.267, 8.167, 5.083], [3.259, 9.254, 5.834], [3.869, 7.798, 8.202], [1.657, 8.867, 5.722], [5.261, 3.991, 5.837], [8.997, 0.077, 11.657], [8.22, 5.789, 10.397], [1.82, 7.079, 13.42], [4.216, 2.88, 5.212], [5.556, 7.276, 12.138], [7.752, 9.71, 11.233], [5.106, 5.528, 15.862], [5.208, 2.427, 14.014], [1.594, 2.156, 5.606], [10.28, 0.24, 5.959], [2.362, 7.375, 8.63], [4.725, 7.853, 9.59], [1.826, 10.273, 12.976], [8.092, 7.309, 8.147], [8.333, 1.898, 9.59], [2.711, 0.748, 10.666], [6.374, 2.178, 11.421], [3.715, 9.208, 7.404], [6.42, 2.838, 12.95], [8.188, 8.292, 10.633], [5.203, 6.975, 5.762], [5.88, 9.226, 15.115], [8.313, 3.641, 7.731], [6.778, 9.51, 12.577], [8.105, 0.311, 17.589], [0.012, 2.103, 7.756], [10.322, 7.171, 9.512], [4.516, 6.73, 7.202], [3.172, 1.799, 5.883], [5.078, 5.465, 5.137], [3.427, 1.845, 7.494], [0.946, 5.464, 11.303], [1.188, 2.795, 11.212], [3.462, 0.288, 5.326], [4.916, 3.97, 7.449], [2.5, 2.176, 14.725], [6.773, 10.422, 10.141], [9.313, 2.744, 8.624], [2.158, 5.869, 12.288], [0.502, 9.185, 8.064], [3.938, 4.526, 15.347], [4.476, 4.23, 23.104], [1.999, 2.475, 24.862], [4.808, 5.98, 24.915], [10.058, 2.473, 24.916], [1.999, 5.978, 24.862], [5.804, 2.489, 20.862], [4.395, 6.012, 19.516], [3.365, 9.477, 23.388], [7.248, 9.479, 24.86], [5.953, 7.726, 24.49], [0.702, 4.222, 24.491], [4.476, 0.728, 23.105], [1.948, 7.728, 22.903], [0.701, 7.724, 24.49], [10.062, 2.355, 17.3], [8.167, 9.502, 21.308], [0.704, 0.723, 24.491], [8.616, 9.476, 23.388], [2.233, 1.974, 17.376], [3.183, 0.604, 19.427], [9.728, 0.724, 23.104], [4.312, 2.501, 19.405], [7.198, 7.724, 22.903], [7.249, 9.442, 17.704], [1.999, 9.475, 24.862], [3.17, 9.499, 21.244], [7.25, 5.979, 24.863], [8.008, 3.657, 18.986], [5.631, 4.341, 19.091], [6.943, 4.166, 20.71], [0.415, 7.515, 19.134], [8.484, 5.801, 21.068], [1.713, 7.841, 20.805], [1.763, 4.21, 20.81], [3.365, 5.979, 23.389], [5.951, 0.726, 24.491], [4.807, 9.476, 24.915], [7.246, 2.475, 24.86], [8.989, 7.992, 17.465], [5.76, 8.178, 16.969], [10.059, 5.974, 24.913], [1.948, 4.226, 22.905], [4.323, 9.437, 17.73], [8.615, 2.473, 23.39], [8.616, 5.974, 23.388], [4.805, 2.48, 24.917], [5.675, 9.387, 21.013], [3.068, 2.51, 21.24], [0.652, 9.483, 21.031], [9.726, 4.222, 23.105], [8.367, 2.438, 21.218], [3.365, 2.479, 23.388], [7.198, 0.726, 22.904], [3.099, 4.27, 19.29], [5.95, 4.228, 24.492], [9.626, 2.461, 19.501], [7.196, 4.228, 22.906], [0.581, 2.392, 20.912], [1.948, 0.729, 22.904], [9.726, 7.725, 23.101], [6.999, 7.816, 20.786], [1.374, 10.325, 15.786], [3.157, 5.945, 21.224], [7.024, 0.652, 20.811], [0.644, 6.051, 21.082], [4.477, 7.728, 23.102], [10.058, 9.474, 24.915], [1.679, 0.64, 20.841], [4.97, 2.435, 17.554], [6.692, 3.25, 17.386], [3.234, 7.851, 19.435], [2.461, 4.647, 13.252], [9.371, 1.828, 12.652], [0.182, 7.408, 16.107], [3.743, 9.049, 11.744], [7.506, 7.27, 16.525], [10.153, 3.857, 9.481], [9.51, 10.086, 17.085], [10.335, 9.094, 13.947], [3.56, 3.268, 14.007], [6.435, 4.638, 16.024], [4.709, 6.32, 17.254], [9.486, 3.894, 12.035], [0.06, 4.341, 19.495], [8.311, 0.849, 19.151], [5.895, 6.009, 20.932], [8.028, 5.49, 12.408], [0.798, 1.068, 17.198], [7.523, 1.542, 16.768], [6.225, 8.15, 13.709], [6.327, 4.428, 12.757], [9.797, 6.088, 13.746], [5.582, 0.541, 19.344], [5.686, 7.828, 19.117], [0.565, 0.691, 18.972], [8.438, 7.617, 19.379], [4.357, 9.571, 19.557], [7.74, 7.332, 13.793], [9.804, 6.121, 19.633], [0.265, 7.387, 14.355]]}, "structure_after_r2SCAN": {"cell_angstrom": [10.5, 10.5, 30.0], "elements": "Si Si O O O O Si Si O Si Si Si O O Si O O O O O Si Si Si O Si Si O O Si Si O Si O O O O O Si Si O O O O O O O O O O O Si O Si O O O Si O O O Si O O O O O O O O Si Si O O O O O O O O Hf Hf O Hf Hf O O Hf O O Hf Hf O O O Hf O O O O O O O Hf O O Hf Hf Hf Hf O O Hf Hf O O O Hf Hf O O O O O O Hf O O Hf Hf O O O O Hf O O Hf O O O Hf O Hf O O Lu O O O O O O W O O O O O O Lu W O W O O O O O O W O W W", "tags": "01010001011101111101010101100000111011110001101110110101101000011001101012222211222222211221121212121111111222211221222111212212121221111122111111111111111111111111111111111", "positions_angstrom": [[0.085, 1.847, 6.155], [1.0, 8.089, 9.149], [5.733, 1.923, 8.817], [3.501, 3.097, 9.73], [9.48, 2.924, 5.524], [9.494, 8.159, 6.095], [8.336, 3.964, 6.15], [1.022, 10.15, 14.213], [6.788, 7.422, 5.865], [2.81, 2.132, 10.848], [6.806, 1.474, 9.948], [2.327, 9.802, 11.338], [6.843, 3.628, 5.576], [3.54, 6.312, 11.117], [4.428, 7.663, 11.104], [3.656, 2.199, 12.193], [5.998, 6.544, 14.885], [10.566, 0.862, 14.478], [8.656, 5.58, 6.046], [10.281, 5.382, 17.772], [0.212, 9.227, 6.446], [0.333, 3.933, 10.93], [4.4, 2.756, 8.422], [7.99, 2.161, 13.56], [8.275, 7.118, 6.527], [8.738, 7.04, 9.622], [1.299, 8.838, 10.559], [4.267, 8.167, 5.083], [3.259, 9.254, 5.834], [3.869, 7.798, 8.202], [1.657, 8.867, 5.722], [5.261, 3.991, 5.837], [9.199, 0.131, 11.535], [8.25, 5.787, 10.475], [2.119, 6.843, 13.237], [4.216, 2.88, 5.212], [5.573, 7.368, 12.214], [7.963, 9.73, 11.143], [5.75, 5.125, 15.716], [5.415, 2.089, 13.934], [1.594, 2.156, 5.606], [10.28, 0.24, 5.959], [2.362, 7.375, 8.63], [4.794, 7.914, 9.547], [1.721, 10.31, 12.748], [8.092, 7.309, 8.147], [8.339, 1.866, 9.529], [2.694, 0.579, 10.407], [6.431, 2.075, 11.388], [3.715, 9.208, 7.404], [6.622, 2.624, 12.922], [8.419, 8.329, 10.542], [5.203, 6.975, 5.762], [6.579, 8.961, 15.149], [8.313, 3.641, 7.731], [7.069, 9.489, 12.541], [8.942, -0.169, 17.481], [0.012, 2.103, 7.756], [10.356, 6.99, 9.372], [4.516, 6.73, 7.202], [3.172, 1.799, 5.883], [5.078, 5.465, 5.137], [3.427, 1.845, 7.494], [1.182, 5.283, 11.208], [1.279, 2.613, 11.176], [3.462, 0.288, 5.326], [4.916, 3.97, 7.449], [2.631, 2.23, 14.756], [6.884, 10.367, 10.096], [9.313, 2.744, 8.624], [2.466, 5.673, 12.094], [0.502, 9.185, 8.064], [4.446, 4.334, 15.151], [5.414, 3.665, 22.985], [2.937, 1.909, 24.743], [5.746, 5.414, 24.797], [10.996, 1.907, 24.797], [2.937, 5.412, 24.744], [6.726, 1.953, 20.748], [5.311, 5.45, 19.408], [4.303, 8.911, 23.27], [8.186, 8.913, 24.741], [6.891, 7.16, 24.371], [1.64, 3.657, 24.372], [5.414, 0.162, 22.986], [2.886, 7.162, 22.784], [1.639, 7.158, 24.371], [11.017, 1.942, 17.23], [9.066, 8.95, 21.183], [1.642, 0.158, 24.373], [9.554, 8.91, 23.27], [3.179, 1.299, 17.179], [4.073, 0.042, 19.304], [10.666, 0.159, 22.985], [5.229, 1.916, 19.317], [8.136, 7.158, 22.784], [8.108, 8.949, 17.601], [2.937, 8.91, 24.743], [4.079, 8.961, 21.127], [8.188, 5.413, 24.744], [8.913, 3.125, 18.852], [6.558, 3.814, 18.956], [7.873, 3.616, 20.585], [1.348, 6.96, 19.002], [9.412, 5.236, 20.93], [2.619, 7.283, 20.701], [2.681, 3.657, 20.697], [4.302, 5.414, 23.27], [6.889, 0.16, 24.372], [5.745, 8.911, 24.797], [8.184, 1.91, 24.742], [9.84, 7.538, 17.401], [6.623, 7.637, 16.865], [10.997, 5.408, 24.795], [2.886, 3.661, 22.787], [5.196, 8.884, 17.645], [9.553, 1.908, 23.271], [9.553, 5.409, 23.27], [5.743, 1.914, 24.798], [6.57, 8.801, 20.895], [3.983, 1.942, 21.118], [1.562, 8.925, 20.915], [10.664, 3.656, 22.986], [9.285, 1.89, 21.101], [4.303, 1.913, 23.27], [8.136, 0.16, 22.786], [4.015, 3.695, 19.179], [6.888, 3.662, 24.373], [10.533, 1.938, 19.38], [8.133, 3.662, 22.787], [1.489, 1.851, 20.799], [2.886, 0.163, 22.785], [10.664, 7.16, 22.983], [7.909, 7.249, 20.679], [2.01, 9.946, 15.472], [4.072, 5.372, 21.108], [7.948, 0.106, 20.702], [1.551, 5.504, 20.974], [5.415, 7.163, 22.983], [10.996, 8.908, 24.796], [2.567, 0.095, 20.721], [5.862, 1.91, 17.453], [7.508, 2.82, 17.238], [4.169, 7.295, 19.364], [2.923, 4.464, 13.006], [9.77, 1.667, 12.76], [0.957, 7.012, 16.015], [3.661, 8.96, 11.678], [8.423, 6.827, 16.343], [10.184, 3.822, 9.488], [10.362, 9.615, 16.994], [10.598, 8.73, 13.962], [3.838, 3.056, 13.903], [7.02, 4.143, 15.819], [5.495, 5.81, 17.191], [9.711, 3.745, 12.058], [0.994, 3.809, 19.369], [9.201, 0.331, 19.041], [6.811, 5.447, 20.83], [8.232, 5.232, 12.462], [1.643, 0.578, 17.052], [8.398, 1.096, 16.69], [6.656, 8.058, 13.619], [6.456, 4.225, 12.816], [10.09, 5.737, 13.858], [6.482, -0.004, 19.257], [6.629, 7.246, 18.984], [1.456, 0.168, 18.833], [9.368, 7.101, 19.302], [5.252, 9.02, 19.467], [8.168, 7.236, 13.401], [10.728, 5.577, 19.491], [0.643, 7.033, 14.298]]}, "run_times": ["melt and quench of 2 cells with the learned potential PET-MAD, 64 runs (173 atoms): 2,756 to 6,761 s each on 4 vCPUs (AMD EPYC, Intel Xeon).", "r²SCAN relaxation, 127 runs (173 atoms): 136 to 1,190 s each on 16 vCPUs (AMD EPYC, Intel Xeon).", "HSE06 single point, 4 runs (173 atoms): 491 to 932 s each on 16 vCPUs (AMD EPYC, Intel Xeon)."]}